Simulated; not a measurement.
{"formula": "Mg3CdTe4", "space_group": "P-43m", "property": "a dopant's or impurity's charge states, levels and formation energy", "of": {"defect": "Sc on Cd's site"}, "series": ["Guests on Cd's site in Mg3CdTe4 (P-43m)", "Sc on Cd's site in different crystals"], "results": {"r²SCAN+rVV10": {"method": {"name": "r²SCAN+rVV10 supercell at one k-point, searched from several starting structures in PBEsol, corrected for its size, and set against HSE06's band edges, with the energies of the states that are stable or nearly so from a larger supercell of 96 atoms", "program": "VASP 6.6.1 for the supercells and the alignment of the band edges, and our DFT code for the host's permittivities, gap in HSE06 and competing phases, with our own scripts for the search, the relaxations and the size correction", "known_error": "As it's run here, 16 levels of single donors were 0.12 eV from measured ones on average, or 39% of their mean depth. It gave no value for 4 more, which may be the harder ones. The tests of the method as it's run here weren't blind: the calculation, and our rules for which values count, were refined after results on those cases had been seen, though nothing was fitted to them. With earlier builds and no larger supercell, a blind test missed our pass mark on 20 donors, whose depths were 0.15 eV from measured ones on average (75% of the mean depth). Formation energies were checked only for 8 interstitial 3d metals in Si, and were 0.43 eV (16%) from measured ones on average, and mostly too low.", "formation_energies": "They are VASP's, all lowered by 0.02 eV, which is our DFT code's difference from it on single points at a charge of +1, each with its own elements. That is because VASP's PAW files here are lighter."}, "values": {"host_band_gap_in_HSE06_eV": 2.75, "stable_charges": [1, 0], "further_charges_may_be_stable": true, "transition_levels": [{"charges": "+1/0", "rests_on": "the carrier's orbital in the distorted cell without it, which avoids self-interaction", "above_valence_band_eV": 1.9, "below_conduction_band_eV": 0.86, "kind": "electron localised at the defect"}], "formation_energy_with_fermi_level_at_valence_band_top_eV": {"+1": -0.61, "0": 1.28, "-1": 5.0}, "formation_energy_with_fermi_level_in_mid_gap_eV": 0.76, "growth_for_these_energies": {"favours_the_defect": "most", "chemical_potentials_from_elements_at_0_K_eV": {"Sc": -2.06, "Cd": 0.0}, "in_equilibrium_with": ["elemental Cd", "solid CdTe from the Materials Project", "solid Sc₂Te₃ from the Materials Project"]}, "unpaired_electrons": {"+1": 0, "0": 1}, "capture_of_a_carrier": {"charge_before": 0, "captures": "hole", "zero_phonon_line_eV": 1.9, "relaxation_energy_eV": 0.22, "mean_phonon_energy_meV": 26, "huang_rhys_factor": 8.5, "classical_barrier_to_nonradiative_capture_eV": 3.19, "emission_peak_if_radiative_eV": 1.68, "emission_width_at_300_K_eV": 0.26}}, "bader_charges": {"method": "Bader's partition of r²SCAN+rVV10's density in our DFT code, on VASP's structures and spins, in units of e. They are usually much smaller than formal charges.", "by_the_cell's_charge": {"+1": {"guest": 1.72, "atom_that_it_replaces": 0.62, "nearest_neighbours": [{"element": "Te", "count": 4, "mean_charge": -1.45, "in_the_perfect_crystal": -1.36}]}}}, "second_code": {"method": "Our DFT code repeated the stable states in r²SCAN+rVV10 as single points on VASP's structures and spins, with its own PAW files and its own energies of the elements. It then searched each for a lower electronic state, with the spin free and the atoms held. The structures, the band edges, any change in a larger supercell and any hydrogen-like estimate are taken from the first calculation, so those aren't checked. For a localised carrier only the closed shell at its structure was repeated, since its energy is taken from that.", "levels_above_valence_band": {"(+1/0)": {"VASP_eV": 1.9, "dft_eV": 1.88, "difference_as_percent_of_the_gap": -0.6}}, "formation_energy_from_the_elements_in_mid_gap": {"VASP_eV": -1.28, "dft_eV": -1.3, "difference_as_percent": -1.7}, "search_by_charge": {"+1": "It found no state more than 0.05 eV lower."}}}, "HSE06": {"method": {"name": "HSE06 supercell at one k-point, with the atoms relaxed from where r²SCAN+rVV10 left them after a search in PBEsol, and corrected for its size, with r²SCAN+rVV10's changes of energy in a larger supercell of 96 atoms", "program": "Our DFT code, after the semilocal runs in VASP 6.6.1, with our own scripts for the search, the relaxations and the size correction", "known_error": "As it's run here, 19 levels of single donors were 0.10 eV from measured ones on average, or 32% of their mean depth. It gave no value for 1 more, which may be the harder ones. The tests of the method as it's run here weren't blind: the calculation, and our rules for which values count, were refined after results on those cases had been seen, though nothing was fitted to them. With an earlier build of VASP, no larger supercell and the atoms held, a blind test missed our pass mark on 20 donors, whose depths were 0.13 eV from measured ones on average (59% of the mean depth)."}, "values": {"host_band_gap_eV": 2.75, "stable_charges": [1, 0], "further_charges_may_be_stable": true, "transition_levels": [{"charges": "+1/0", "above_valence_band_eV": 2.15, "below_conduction_band_eV": 0.61}], "capture_of_a_carrier": {"charge_before": 0, "captures": "hole", "zero_phonon_line_eV": 2.15, "relaxation_energy_eV": 0.31, "mean_phonon_energy_meV": 25, "huang_rhys_factor": 12.7, "classical_barrier_to_nonradiative_capture_eV": 2.68, "emission_peak_if_radiative_eV": 1.83, "emission_width_at_300_K_eV": 0.31}}}, "DD-RSH-CAM": {"method": {"name": "DD-RSH-CAM supercell at one k-point, with the atoms relaxed from where r²SCAN+rVV10 left them after a search in PBEsol, and corrected for its size, with r²SCAN+rVV10's changes of energy in a larger supercell of 96 atoms", "program": "Our DFT code, after the semilocal runs in VASP 6.6.1, with our own scripts for the search, the relaxations and the size correction", "known_error": "As it's run here, 20 levels of single donors were 0.15 eV from measured ones on average, or 50% of their mean depth, and mostly too deep. The tests of the method as it's run here weren't blind: the calculation, and our rules for which values count, were refined after results on those cases had been seen, though nothing was fitted to them. With an earlier build of VASP, no larger supercell and the atoms held, a blind test missed our pass mark on 17 donors, whose depths were 0.19 eV from measured ones on average (79% of the mean depth)."}, "values": {"host_band_gap_eV": 3.36, "stable_charges": [1, 0], "further_charges_may_be_stable": true, "transition_levels": [{"charges": "+1/0", "above_valence_band_eV": 2.43, "below_conduction_band_eV": 0.93}], "capture_of_a_carrier": {"charge_before": 0, "captures": "hole", "zero_phonon_line_eV": 2.43, "relaxation_energy_eV": 0.36, "mean_phonon_energy_meV": 24, "huang_rhys_factor": 14.7, "classical_barrier_to_nonradiative_capture_eV": 3.02, "emission_peak_if_radiative_eV": 2.07, "emission_width_at_300_K_eV": 0.33}}}}, "agreement": "The functionals r²SCAN+rVV10, HSE06 and DD-RSH-CAM agree that this defect can turn positive (a donor level), and that it is stable at a charge of +1 and 0. A level counts here however deep it is, and needn't dope the crystal. Further charges may be stable in each. The one level that can be compared is (+1/0): r²SCAN+rVV10, HSE06 and DD-RSH-CAM put it 69%, 78% and 72% of the way up their gaps, and differ by 9% of the gap. These results aren't independent: the hybrids start from r²SCAN+rVV10's structures and spins, or from each other's, and try no other charge, and r²SCAN+rVV10 takes HSE06's band edges.", "formation_energy_from_the_elements_in_mid_gap": {"about": "The guest comes from its element at 0 K, and any atom that it replaces returns to its own, so no compound limits their chemical potentials. The Fermi level is in the middle of HSE06's gap, and each method has its own lowest charge there. The elements have r²SCAN's structures and magnetic orders in each method, but for weak moments and moves worth under 0.05 eV, and any change that r²SCAN found in a larger supercell is added in each. Unless it's noted otherwise, the r²SCAN and rev-vdW-DF2 values are VASP's, shifted by our DFT code's difference from it on single points in r²SCAN. The HSE06 value comes from the same code and supercells as its levels, with no dispersion forces. The rev-vdW-DF2 value comes from single points in VASP on r²SCAN's structures and spins, at each charge within 0.5 eV of the lowest in r²SCAN. HSE06's and rev-vdW-DF2's formation energies haven't been checked against measurements. HSE06's value rests on elemental Sc, and a hybrid is poorly suited to a metal with partly filled d bands.", "r²SCAN+rVV10": {"program": "VASP, shifted towards our DFT code", "charge": 1, "energy_eV": -1.3}, "HSE06": {"program": "our DFT code", "charge": 1, "energy_eV": -1.24, "by_charge_with_fermi_level_at_valence_band_top_eV": {"+1": -2.61, "0": -0.47}}, "rev-vdW-DF2": {"program": "VASP, shifted towards our DFT code", "charge": 1, "energy_eV": -1.12}, "agreement": {"on_the_sign": "they agree", "spread_eV": 0.18, "spread_as_percent_of_the_mean_size": 15}}, "explaining_quantities": {"about": "These are for the first supercell, and the charges that came out stable, except those whose energy is only an estimate. Each functional relaxes from the last one's structure, and stops once it's predicted to gain under 8 meV more (16 in r²SCAN, after its first step), so distances may be a few hundredths of an Å off its own minimum, or still the last one's. One k-point can split bonds that should be equal, by as much as 6% for a soft centre in a narrow gap, and so a splitting of that size doesn't show a real distortion. A guest's move off its site may be false too. Orbitals are Kohn–Sham ones at the supercell's one k-point, which misses the band edges, and count from that functional's own valence-band top with no correction for the cell's charge, so they aren't transition levels. The nearest atoms needn't all be bonded.", "host_band_edges_on_r²SCAN+rVV10's_structure_with_the_mean_potentials_aligned": {"r²SCAN+rVV10": {"valence_band_top_eV": 0.0, "conduction_band_bottom_eV": 2.4}, "HSE06": {"valence_band_top_eV": -0.29, "conduction_band_bottom_eV": 2.46}}, "host_static_permittivity_in_r²SCAN_principal_values": [7.9, 7.9, 7.9], "r²SCAN+rVV10": {"moments_and_shares": "within VASP's atomic spheres", "nearest_atoms_of_the_replaced_atom_Å": {"Te": [2.83, 2.83, 2.83, 2.83]}, "by_charge": {"+1": {"no_atom_moved_in_this_functional": true, "nearest_atoms_Å": {"Te": [2.79, 2.8, 2.8, 2.8]}, "guest_off_its_site_Å": 0.01, "largest_move_of_a_host_atom_Å": 0.06, "the_cell's_moment_μB": 0, "highest_filled_orbital": {"eV": -0.35, "percent_on_the_guest": 0}, "lowest_empty_orbital": {"eV": 2.11, "percent_on_the_guest": 91}}, "0": {"nearest_atoms_Å": {"Te": [2.86, 2.86, 2.87, 2.87]}, "guest_off_its_site_Å": 0.01, "largest_move_of_a_host_atom_Å": 0.05, "percent_of_the_trapped_carrier_on_the_guest": 93}}}, "HSE06": {"moments_and_shares": "Hirshfeld's and Voronoi's, in our DFT code", "nearest_atoms_of_the_replaced_atom_Å": {"Te": [2.83, 2.83, 2.83, 2.83]}, "by_charge": {"+1": {"no_atom_moved_in_this_functional": true, "nearest_atoms_Å": {"Te": [2.79, 2.8, 2.8, 2.8]}, "guest_off_its_site_Å": 0.01, "largest_move_of_a_host_atom_Å": 0.06, "the_cell's_moment_μB": 0, "highest_filled_orbital": {"eV": -0.36, "percent_on_the_guest": 0}, "lowest_empty_orbital": {"eV": 2.74, "percent_on_the_guest": 72}}, "0": {"nearest_atoms_Å": {"Te": [2.89, 2.89, 2.89, 2.89]}, "guest_off_its_site_Å": 0.01, "largest_move_of_a_host_atom_Å": 0.06, "the_cell's_moment_μB": 1, "moment_on_the_guest_μB": 0.82, "highest_filled_orbital": {"eV": 2.04, "percent_on_the_guest": 79}, "lowest_empty_orbital": {"eV": 3.61, "percent_on_the_guest": 12}}}}, "DD-RSH-CAM": {"moments_and_shares": "Hirshfeld's and Voronoi's, in our DFT code", "nearest_atoms_of_the_replaced_atom_Å": {"Te": [2.84, 2.84, 2.84, 2.84]}, "by_charge": {"+1": {"no_atom_moved_in_this_functional": true, "nearest_atoms_Å": {"Te": [2.8, 2.81, 2.81, 2.81]}, "guest_off_its_site_Å": 0.01, "largest_move_of_a_host_atom_Å": 0.06, "the_cell's_moment_μB": 0, "highest_filled_orbital": {"eV": -0.38, "percent_on_the_guest": 0}, "lowest_empty_orbital": {"eV": 3.54, "percent_on_the_guest": 66}}, "0": {"nearest_atoms_Å": {"Te": [2.9, 2.91, 2.91, 2.91]}, "guest_off_its_site_Å": 0.01, "largest_move_of_a_host_atom_Å": 0.07, "the_cell's_moment_μB": 1, "moment_on_the_guest_μB": 0.84, "highest_filled_orbital": {"eV": 1.65, "percent_on_the_guest": 80}, "lowest_empty_orbital": {"eV": 4.26, "percent_on_the_guest": 8}}}}}, "structure": {"host": {"relaxed_in": "r²SCAN+rVV10", "relaxed_by": "our DFT code", "cell": {"a": 6.458}, "sites": [["Mg", "3c", 0, 0.5, 0.5], ["Cd", "1a", 0, 0, 0], ["Te", "4e", 0.2529, 0.2529, 0.2529]], "starting_structure": "an ordered model of a disordered alloy, made by putting other elements into a structure from the Materials Project or the Crystallography Open Database and relaxing it with the learned potential PET-OMat"}, "defect_in_r²SCAN+rVV10": {"supercell_vectors_Å": [[6.458, -6.458, 6.458], [6.458, -6.458, -6.458], [6.458, 12.917, 0.0]], "the_16_nearest_atoms_from_the_guest_by_charge_Å": {"+1": [["Te", -1.61, -1.62, 1.61], ["Te", 1.62, 1.61, 1.62], ["Te", 1.61, -1.63, -1.62], ["Te", -1.61, 1.62, -1.62], ["Mg", 3.24, 0.02, -3.25], ["Mg", -3.25, 0.01, 3.25], ["Mg", -3.25, -0.03, -3.25], ["Mg", -3.25, 3.25, 0.02], ["Mg", 0.04, 3.26, -3.25], ["Mg", 3.26, 3.25, -0.03], ["Mg", 0.03, -3.26, 3.25], ["Mg", 3.26, -0.02, 3.26], ["Mg", 3.26, -3.26, 0.02], ["Mg", -0.04, -3.27, -3.25], ["Mg", -3.26, -3.26, -0.03], ["Mg", -0.02, 3.26, 3.25]], "0": [["Te", -1.66, -1.65, 1.65], ["Te", 1.66, 1.64, 1.66], ["Te", 1.65, -1.65, -1.67], ["Te", -1.66, 1.64, -1.67], ["Mg", -3.25, 3.23, -0.01], ["Mg", 3.24, -3.24, -0.02], ["Mg", 0.01, 3.24, 3.24], ["Mg", 3.25, 3.24, 0.0], ["Mg", -0.01, -3.25, 3.24], ["Mg", -3.24, -3.25, 0.0], ["Mg", 0.0, 3.24, -3.25], ["Mg", 0.0, -3.25, -3.25], ["Mg", -3.25, -0.01, 3.25], ["Mg", 3.25, -0.01, -3.25], ["Mg", 3.25, 0.0, 3.25], ["Mg", -3.25, 0.0, -3.26]]}}}, "notes": {"on all the methods": ["Charges from +1 to −3 were calculated, in a supercell of 48 atoms whose images lie 11.2 Å apart. There, at one mean-value k-point, away from Γ, VASP relaxed 36 defect structures with PBEsol, and then, with r²SCAN+rVV10, the best at each charge that the defect held. A relaxation stops, often at its first step in the second functional, once it is predicted to gain under 4 meV more in the first or 8 meV in the second (16 after its first step), and that gain is counted. One that runs out of steps may have up to 50 meV left. The size correction (after Kumagai and Oba) uses a static permittivity of 7.9. Of the structures in PBEsol, 8 began from random distortions, at charges of +1 and 0. Where PBEsol left other forms near the best there, the lowest few were relaxed in r²SCAN+rVV10 too. Last, five in PBEsol began from the best structure of a nearby charge. That stage found no clearly lower state that is counted.", "Only the nearest neighbours are listed, so longer bonds may be left out.", "Every value leaves out spin–orbit coupling, which in r²SCAN+rVV10 narrows the host's gap by 0.26 eV (11%).", "The host was relaxed with its symmetry kept. On a coarser k-mesh that both codes took, VASP's gap with the supercell's PAW files differs from our DFT code's in HSE06 by −0.081 eV (−3.0%), and in DD-RSH-CAM by −0.085 eV (−2.5%). The conduction-band bottom is set by our DFT code's gap, so depths below it from VASP's cells would change by as much against VASP's own.", "DD-RSH-CAM's share of exact exchange comes from the electronic permittivity in r²SCAN, and wasn't made self-consistent. Fitted to the screening in the random-phase approximation on r²SCAN's bands, its inverse range is 1.11 Å⁻¹.", "The search can still miss a lower structure. In 91 settled defects of a random sample, twelve further random starting structures at each charge that they held lowered the least energy at some Fermi level by over 0.1 eV in 11, in r²SCAN's first supercell. The median of those falls was 0.4 eV (17% of the gap), and the largest 1.9 eV. Counting unstable charges too, 27 of 424 states fell by over 0.1 eV. This record's values include no such further random structures.", "To scale any error here, 0.1 eV is 3.6% of this crystal's gap in HSE06. The tests and other runs of ours that the methods' notes cite mostly used earlier builds of the programs."], "on r²SCAN+rVV10": ["Aligned by the mean electrostatic potential, HSE06's valence-band top lies 0.29 eV below r²SCAN+rVV10's, and its conduction-band bottom 0.06 eV above r²SCAN+rVV10's, whose gap is 2.40 eV with the supercell's settings. Unless it is said below, a deep level stays put while those edges move, so its depth changes by that edge's shift.", "With r²SCAN+rVV10, VASP also relaxed the states that are stable or nearly so in a larger supercell, of 96 atoms whose images lie 15.8 Å apart, and corrected them likewise. That changed their energies by −0.02 eV at +1 and −0.01 eV at 0 with the electron trapped. The results include those changes, while the structures and the relaxation that follows a capture are the first cell's. Any other charge takes the change of the nearest one that was repeated without a trapped carrier. Counting from the valence-band top, the first cell alone gave (+1/0) at 1.89 eV.", "At the level (+1/0) the electron is localised on a single Sc (one with 4 Te neighbours). Its energy is taken from the orbital that it fills, in the distorted cell with that orbital empty, since r²SCAN would spread it out, and moves with the conduction-band bottom from r²SCAN to HSE06. It isn't known whether the defect can turn negative, since no starting structure put a second electron into the first one's distortion.", "At a charge of +1, it has 4 Te at 2.80 Å, where Cd had 4 Te at 2.83 Å. At a charge of 0 the defect has the localised electron. 93% of its orbital is on one Sc. The Sc's 4 bonds to Te, of 2.80 Å, lengthen by 0.07 Å.", "These energies put the crystal 1 meV per atom above its competing phases of other formulas, which is within the functional's error, so it is taken as level with them, which narrows the chemical potentials' range or fixes them.", "At a charge of 0 the defect can capture a hole from the valence-band top, which frees 1.90 eV. The atoms then move, by 2.1 amu^½ Å in mass-weighted distance, and give 0.22 eV to phonons, so the emission peaks at 1.68 eV. Of that relaxation, 0.09 eV is the correction for the cell's size, mostly for the ions' polarisation beyond it. The motion and its forces are only those within the cell. By the forces that set off that motion, the phonons' mean energy is 26 meV, and so the Huang–Rhys factor is 8.5. That makes the band 0.18 eV wide at half its height in the cold, and 0.26 eV at 300 K. The two states' parabolas cross 3.2 eV up, which is the classical barrier to capture without light. Any error in HSE06's gap passes into these energies. Stiff modes rule the phonons' mean energy, so the Huang–Rhys factor is a lower bound. In our tests of an earlier version of this method in GaN, emission peaks were 0.15 to 0.9 eV too low, or 4 to 26% of its gap.", "Where Sc has a partly filled d or f shell, its levels are less sure, since r²SCAN misplaces such a shell.", "With the Fermi level at the valence-band top, the formation energy is 8.37 eV at a charge of −2 and 12.37 eV at −3. By these runs those charges are never stable, and in a larger cell the defect may not keep them.", "With the Fermi level less than 0.61 eV above the valence-band top its energy is below zero, so it would form until it had pushed the Fermi level back.", "HSE06 often makes so wide a gap too narrow, by a few tenths of an eV or, in the widest, by over 2 eV, so levels may lie further from one edge or both than is given, and one just inside the true gap may be missed. The edges' error also passes into the formation energies of charged states, and of those with a shallow or localised carrier.", "The chemical potentials rest on energies at 0 K in r²SCAN+rVV10, by our DFT code, of the elements, the host and any competing phases, each relaxed within its symmetry and searched for lower magnetic states in small cells. Those phases were picked from lists of known and predicted crystals by earlier calculations and learned potentials' estimates, so one may have been missed. Unmeasured cells that seem to be only the host with a little of the guest weren't counted."], "on HSE06": ["Our DFT code then relaxed the perfect cell and six of the defect's structures in HSE06, on the same lattice but without dispersion forces. The perfect cell's atoms hardly moved. The valence-band top and the gap of 2.75 eV are HSE06's by our DFT code for the crystal's own cell, whose atoms were relaxed likewise, but on a k-mesh and with its symmetry kept. That hardly changed the gap.", "At each structure's end our DFT code searched for a lower electronic state, with the net spin free. The atoms were held in that search, so it can miss a state that is lower only once they have moved. For the states that count it found none more than 0.03 eV lower.", "With r²SCAN+rVV10, VASP also relaxed the states that are stable or nearly so in a larger supercell, of 96 atoms whose images lie 15.8 Å apart, and corrected them likewise. That changed their energies by −0.02 eV at +1 and −0.01 eV at 0. HSE06 wasn't run in that cell, and its energies at those charges are given the same changes. Any other charge takes the change of the nearest one that was repeated without a trapped carrier. Where its own electron is spread and not trapped, that state takes the change of the one without it.", "As the Fermi level rises through the gap, the defect's charge goes from +1 to 0. (+1/0) lies 2.15 eV above the valence-band top and 0.61 eV below the conduction-band bottom. No negative state was found to be stable in the gap (but no starting structure put a second electron into the first one's distortion).", "Counting from the valence-band top, the study from r²SCAN+rVV10's energies, in the same gap, has (+1/0) at 1.90 eV. That study's energy at a charge of 0 isn't plain r²SCAN's, whose self-interaction tends to spread a carrier. The trapped electron's energy is taken from its orbital, as calculated in the same structure without that carrier.", "At a charge of +1, it has 4 Te at 2.80 Å, where Cd had 4 Te at 2.83 Å. At a charge of 0, with one unpaired electron and 82% of the atoms' spin on one Sc, it has 4 Te at 2.89 Å, where Cd had 4 Te at 2.83 Å.", "At a charge of −1 it can rearrange, but the best such structure that was found misses being stable by 0.66 eV where it comes nearest: it has 4 Te at 2.82 to 3.11 Å and 1 Mg at 3.39 Å, where Cd had 4 Te at 2.83 Å, and lies 0.6 Å off the site, and 3 Mg atoms have moved 0.7 to 0.8 Å towards the defect's site.", "The defect's own relaxation in HSE06 gained 0.00 eV at +1, 0.01 eV at 0, 0.00 eV at −1, 0.01 eV at −2 and 0.01 eV at −3. With self-interaction taken out, the study in r²SCAN traps an electron 0.86 eV from the conduction-band bottom, at a charge of 0. Methods can differ by half an eV or more on such a carrier, even on one structure.", "At a charge of 0 the defect can capture a hole from the valence-band top, which frees 2.15 eV. The atoms then move, by 2.5 amu^½ Å in mass-weighted distance, and give 0.31 eV to phonons, so the emission peaks at 1.83 eV. Of that relaxation, 0.10 eV is the correction for the cell's size, mostly for the ions' polarisation beyond it. The motion and its forces are only those within the cell. By the forces that set off that motion, the phonons' mean energy is 25 meV, and so the Huang–Rhys factor is 13. That makes the band 0.21 eV wide at half its height in the cold, and 0.31 eV at 300 K. The two states' parabolas cross 2.7 eV up, which is the classical barrier to capture without light. Any error in HSE06's gap passes into these energies. Stiff modes rule the phonons' mean energy, so the Huang–Rhys factor is a lower bound. This hybrid's light, as it's calculated here, wasn't checked against measurement.", "Where Sc has a partly filled d or f shell, its levels are less sure, since its starting structures and spins come from semilocal functionals, and a hybrid too can misplace such a shell.", "HSE06 often makes so wide a gap too narrow, by a few tenths of an eV or, in the widest, by over 2 eV, so levels may lie further from one edge or both than is given, and one just inside the true gap may be missed."], "on DD-RSH-CAM": ["Our DFT code then relaxed the perfect cell and seven of the defect's structures in DD-RSH-CAM, on the same lattice but without dispersion forces. The perfect cell's atoms moved by up to 0.01 Å, which gained 0.00 eV, and the defect's structures were given the same moves beforehand. The valence-band top and the gap of 3.36 eV are DD-RSH-CAM's by our DFT code for the crystal's own cell, whose atoms were relaxed likewise, but on a k-mesh and with its symmetry kept. That narrowed the gap by 0.01 eV. DD-RSH-CAM's share of exact exchange falls from 100% at short range to 18% at long range, which is the inverse of the crystal's electronic permittivity, and is half way between at 0.4 Å.", "At each structure's end our DFT code searched for a lower electronic state, with the net spin free. The atoms were held in that search, so it can miss a state that is lower only once they have moved. For the states that count it found none more than 0.03 eV lower.", "With r²SCAN+rVV10, VASP also relaxed the states that are stable or nearly so in a larger supercell, of 96 atoms whose images lie 15.8 Å apart, and corrected them likewise. That changed their energies by −0.02 eV at +1 and −0.01 eV at 0. DD-RSH-CAM wasn't run in that cell, and its energies at those charges are given the same changes. Any other charge takes the change of the nearest one that was repeated without a trapped carrier. Where its own electron is spread and not trapped, that state takes the change of the one without it.", "As the Fermi level rises through the gap, the defect's charge goes from +1 to 0. (+1/0) lies 2.43 eV above the valence-band top and 0.93 eV below the conduction-band bottom. No negative state was found to be stable in the gap (but no starting structure put a second electron into the first one's distortion).", "Counting from the valence-band top, the study from r²SCAN+rVV10's energies, in HSE06's gap of 2.8 eV, has (+1/0) at 1.90 eV. That puts (+1/0) 0.86 eV below HSE06's conduction-band bottom. That study's energy at a charge of 0 isn't plain r²SCAN's, whose self-interaction tends to spread a carrier. The trapped electron's energy is taken from its orbital, as calculated in the same structure without that carrier.", "At a charge of +1, it has 4 Te at 2.81 Å, where Cd had 4 Te at 2.84 Å. At a charge of 0, with one unpaired electron and 84% of the atoms' spin on one Sc, it has 4 Te at 2.91 Å, where Cd had 4 Te at 2.84 Å.", "At a charge of −1 it can rearrange, but the best such structure that was found misses being stable by 0.50 eV where it comes nearest: it has 4 Te at 2.81 to 3.09 Å and 1 Mg at 3.38 Å, where Cd had 4 Te at 2.84 Å, and lies 0.6 Å off the site, and 3 Mg atoms have moved 0.7 to 0.8 Å towards the defect's site.", "The defect's own relaxation in DD-RSH-CAM gained 0.00 eV at +1, 0.01 eV at 0, 0.01 eV at −1, 0.02 eV at −2 and 0.02 eV at −3. With self-interaction taken out, the study in r²SCAN traps an electron 0.86 eV from the conduction-band bottom, at a charge of 0. Methods can differ by half an eV or more on such a carrier, even on one structure.", "At a charge of 0 the defect can capture a hole from the valence-band top, which frees 2.43 eV. The atoms then move, by 2.7 amu^½ Å in mass-weighted distance, and give 0.36 eV to phonons, so the emission peaks at 2.07 eV. Of that relaxation, 0.10 eV is the correction for the cell's size, mostly for the ions' polarisation beyond it. The motion and its forces are only those within the cell. By the forces that set off that motion, the phonons' mean energy is 24 meV, and so the Huang–Rhys factor is 15. That makes the band 0.22 eV wide at half its height in the cold, and 0.33 eV at 300 K. The two states' parabolas cross 3.0 eV up, which is the classical barrier to capture without light. Any error in DD-RSH-CAM's gap passes into these energies. Stiff modes rule the phonons' mean energy, so the Huang–Rhys factor is a lower bound. This hybrid's light, as it's calculated here, wasn't checked against measurement.", "Where Sc has a partly filled d or f shell, its levels are less sure, since its starting structures and spins come from semilocal functionals, and a hybrid too can misplace such a shell."]}, "run_times": ["HSE06 single point, with a search for lower states, in our DFT code, 2 runs (48 atoms): 92 to 160 s each on 8 vCPUs (AMD EPYC).", "HSE06 relaxation, with a search for lower states, in our DFT code, 7 runs (48 atoms): 78 to 2,604 s each on 8 vCPUs (AMD EPYC, Intel Xeon).", "HSE06 band edges of the host in our DFT code (8 atoms): 6 s on 16 vCPUs (AMD EPYC).", "HSE06 relaxation of the host's own cell in our DFT code (8 atoms): 12 s on 8 vCPUs (Intel Xeon).", "HSE06 band edges of the host in our DFT code (8 atoms): 13 s on 8 vCPUs (Intel Xeon).", "DD-RSH-CAM single point, with a search for lower states, in our DFT code, 2 runs (48 atoms): 122 to 216 s each on 8 vCPUs (AMD EPYC).", "DD-RSH-CAM relaxation, with a search for lower states, in our DFT code, 8 runs (48 atoms): 153 to 3,957 s each on 8 vCPUs (AMD EPYC, Intel Xeon).", "DD-RSH-CAM band edges of the host in our DFT code (8 atoms): 9 s on 16 vCPUs (AMD EPYC).", "DD-RSH-CAM relaxation of the host's own cell in our DFT code (8 atoms): 51 s on 8 vCPUs (Intel Xeon).", "DD-RSH-CAM band edges of the host in our DFT code (8 atoms): 52 s on 8 vCPUs (Intel Xeon).", "HSE06 single point of a reference in our DFT code, 2 runs (2 atoms): 17 to 18 s each on 8 vCPUs (AMD EPYC).", "r²SCAN+rVV10 single point, with a search for lower states, in our DFT code, 3 runs (48 atoms): 71 to 113 s each on 8 vCPUs (Intel Xeon).", "r²SCAN+rVV10 single point of a reference in our DFT code, 2 runs (2 atoms): 4 to 8 s each on 8 vCPUs (AMD EPYC)."]}